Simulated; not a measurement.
{"formula": "C9H10N2S", "space_group": "P-1", "property": "band gap under pressure", "method": {"name": "r²SCAN+rVV10, from cells of slightly less and more volume with the shape and atoms relaxed, at 0 K", "program": "dft", "known_error": "In our tests of r²SCAN on nine mostly stiff crystals without moments, the gap's dE/d ln V was on average 1.0 eV from the measured one and its dE/dP 7 meV per GPa, though a soft crystal's error per GPa can be many times that."}, "notes": ["Its molecules, chains or layers are only weakly bound to one another, so the modulus, and any slope per GPa, is rough.", "The remaining notes are on the crystal's structure and ground state.", "In a crystal of molecules, the gap in r²SCAN+rVV10 was typically 35 to 45% narrower than by G₀W₀ in our tests."], "caution": "Some of these results are doubtful; see the notes after them.", "values": {"gap_slope_with_pressure_meV_per_GPa": -37.5, "gap_slope_with_log_volume_eV": 0.49, "least_direct_gap_slope_with_log_volume_eV": 0.42, "hydrostatic_bulk_modulus_GPa": 13.1}, "structure": {"cell": {"a": 6.698, "b": 6.986, "c": 9.426, "alpha": 89.45, "beta": 86.11, "gamma": 65.29}, "sites": [["C", "2i", 0.0052, 0.2544, 0.1767], ["C", "2i", 0.0062, 0.7426, 0.5577], ["C", "2i", 0.0754, 0.7765, 0.3204], ["C", "2i", 0.1364, 0.1901, 0.7102], ["C", "2i", 0.1697, 0.6839, 0.9289], ["C", "2i", 0.2089, 0.2295, 0.4614], ["C", "2i", 0.2801, 0.194, 0.5977], ["C", "2i", 0.3388, 0.6279, 0.6938], ["C", "2i", 0.3837, 0.5479, 0.8437], ["H", "2i", 0.1279, 0.6053, 0.019], ["H", "2i", 0.194, 0.7789, 0.2367], ["H", "2i", 0.1734, 0.8293, 0.9697], ["H", "2i", 0.1873, 0.1623, 0.8183], ["H", "2i", 0.3146, 0.2352, 0.3715], ["H", "2i", 0.38, 0.7618, 0.6732], ["H", "2i", 0.4218, 0.5096, 0.6103], ["H", "2i", 0.4133, 0.3817, 0.8491], ["H", "2i", 0.4475, 0.1692, 0.6156], ["H", "2i", 0.4739, 0.4343, 0.1202], ["N", "2i", 0.0969, 0.7038, 0.6913], ["N", "2i", 0.1468, 0.7439, 0.451], ["S", "2i", 0.2726, 0.1434, 0.1252]], "relaxed_in": "r²SCAN+rVV10", "starting_structure": "a measured one from the Crystallography Open Database"}, "ground_state": {"method": "r²SCAN+rVV10", "program": "dft", "energy_above_hull_meV_per_atom": 184, "band_gap_eV": 2.61, "magnetic_order": "none"}, "notes_on_the_results": {"notes": ["With 2% less and more volume (steps of 0.02 in ln V), and the shape and atoms relaxed, the pressure changes by +0.29 and −0.24 GPa, which is a bulk modulus of 13.1 GPa. Each 1% of volume changes a by 0.30%, b by 0.51% and c by 0.20%, and the angles too.", "The r²SCAN+rVV10 gap changes by −10 meV when squeezed and by +10 meV when stretched, so dE/d ln V is 0.49 eV and dE/dP is −37.5 meV per GPa.", "The least direct gap changes by −8 meV when squeezed and by +9 meV when stretched, so its dE/d ln V is 0.42 eV and its dE/dP is −31.7 meV per GPa.", "A slope of under 1 eV in the volume is within the method's error, so even its sign is unsure.", "The remaining notes are on the crystal's structure and ground state.", "Its volume ends 8% smaller than in the measured structure from which it began. The calculation leaves out thermal and zero-point expansion."]}, "run_times": {"this_property": ["r²SCAN+rVV10 relaxation in a fixed cell, 11 runs (44 atoms, 100 k-points): from 12 s (1 step) to 39 s (9 steps) on 16 vCPUs, summing to 5.2 min.", "r²SCAN+rVV10 single point with band energies, 3 runs (44 atoms): from 8 s (24 k-points, bands at 47 k-points) to 10 s (32 k-points, bands at 79 k-points) on 16 vCPUs (AMD EPYC), summing to 27 s.", "Together these used 90 vCPU-minutes."]}}